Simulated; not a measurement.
{"formula": "Rb3Eu(PO4)2", "space_group": "P-3m1", "property": "electric field gradients and quadrupole couplings", "method": {"name": "r²SCAN", "program": "dft", "known_error": "In our tests on 74 crystals, none a known magnet or with a U, 83 quadrupole couplings lay typically 10% from the measured ones, but small ones can be far off, and in four salts with nearly degenerate d orbitals Fe's Mössbauer splittings were mostly 1.6 to 3 times too large."}, "notes": ["The gradients are for atoms at rest. Vzz is the tensor's principal value of largest size. A coupling is the size of eQVzz/h, for the isotope's tabulated quadrupole moment Q (Stone, IAEA, INDC(NDS)-0833, 2021). A site's number counts its element's sites in the structure's order.", "Spin–orbit coupling is left out, which can move the gradients at and beside Eu. In our tests it moved some heavy elements' by next to nothing, and Bi's in Bi₂Se₃ by over half.", "The gradients are those of the magnetic state, whose order, uneven filling of the orbitals or slight distortion can give a site a gradient or an asymmetry that the structure's symmetry forbids. Where it makes a site's atoms differ, the largest is given. An NQR line leaves out the hyperfine field of that order, which would split it.", "The remaining notes are on the crystal's structure and ground state.", "r²SCAN puts Eu's filled 4f levels too high, which narrows the gap of a compound of divalent Eu or closes it, and its volume can be 5% too small. It also binds trivalent Eu too weakly, by about 0.6 eV for each Eu atom beyond its usual error, in our test against measurement.", "Beside the open 4f shell of trivalent Ce, Eu or Yb, the gap in r²SCAN usually opens at the 4f levels, and was 4 to 8 times too narrow in our tests on five oxides.", "r²SCAN can choose the wrong magnetic order, or give one to a crystal that really has none."], "caution": "The crystal's structure or ground state is in some doubt; see the notes after the results.", "values": {"sites": {"Rb1": {"Vzz_1e21_V_per_m2": 0.27, "asymmetry": 0.0, "Vzz_axis": "along c", "isotope": "87Rb", "quadrupole_coupling_size_MHz": 0.887, "highest_NQR_line_MHz": 0.444}, "Rb2": {"Vzz_1e21_V_per_m2": 0.53, "asymmetry": 0.0, "Vzz_axis": "along c (towards a neighbouring O)", "isotope": "87Rb", "quadrupole_coupling_size_MHz": 1.7, "highest_NQR_line_MHz": 0.849}, "Eu": {"Vzz_1e21_V_per_m2": null}, "P": {"Vzz_1e21_V_per_m2": -2.54, "asymmetry": 0.0}, "O1": {"Vzz_1e21_V_per_m2": 7.18, "asymmetry": 0.0, "isotope": "17O", "quadrupole_coupling_size_MHz": 4.44, "highest_NQR_line_MHz": 1.33}, "O2": {"Vzz_1e21_V_per_m2": 8.44, "asymmetry": 0.09, "isotope": "17O", "quadrupole_coupling_size_MHz": 5.22, "highest_NQR_line_MHz": 1.56}}}, "structure": {"cell": {"a": 5.796, "c": 8.001}, "sites": [["Rb", "1a", 0, 0, 0], ["Rb", "2d", "1/3", "2/3", 0.2614], ["Eu", "1b", 0, 0, 0.5], ["P", "2d", "1/3", "2/3", 0.7333], ["O", "2d", "1/3", "2/3", 0.9222], ["O", "6i", 0.188, 0.812, 0.6656]], "relaxed_in": "r²SCAN", "starting_structure": "a guess, made by putting other elements into another crystal's structure, and relaxing or resizing it with learned potentials"}, "ground_state": {"method": "r²SCAN", "program": "dft", "energy_above_hull_meV_per_atom": 0, "magnetic_order": "ferromagnetic", "kind_of_order_is_decided_in_this_method": false}, "notes_on_the_results": {"notes": ["In 10²¹ V/m², Vzz comes out as +2.71 (asymmetry 0.00) at Eu. That isn't given as a value, since the f shell isn't half full, and this calculation can't be relied on for which of its orbitals are filled.", "The remaining notes are on the crystal's structure and ground state.", "Its Eu has a moment of about 6 μB, which marks it as trivalent, or nearly so. The real trivalent ion has no moment in its ground state, since its orbital moment, which is left out here, cancels its spin. r²SCAN also puts its one empty majority-spin 4f level at or just above the Fermi level, which closes any real gap or makes it far too narrow.", "The magnetic order is undecided, since the lowest states are too close to rank with confidence."]}, "run_times": {"this_property": ["r²SCAN single point with electric field gradients (14 atoms, 288 k-points, spin-polarised): 27 s on 16 vCPUs (Intel Xeon)."]}}